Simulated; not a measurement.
{"formula": "Ba3CoSb2O9", "space_group": "P6_3/mmc", "property": "surface energy and band edges", "of": {"face": "(1 0 -1 0)", "termination": "half a plane of Ba2Co2, with O at 0.19 Å beneath it as cut"}, "method": {"name": "r²SCAN+U (U = 2.3 eV on Co) on a slab, with HSE06 for the band edges that are marked so", "program": "dft", "known_error": "Magnets with a gap are untested, and on ten faces of other crystals ionisation energies were on average 0.8 eV too low in r²SCAN and 0.4 eV off in HSE06, and up to 1.7 and 1.1 too low. No slab in those tests had a U."}, "notes": ["The slab was started in the crystal's magnetic order, and no other was tried at the face.", "The band edges are the crystal's own, and leave out the face's states in the gap.", "The moments are sizes, for each element's outermost atoms, however deep those lie. Each is within a sphere whose radius is about 0.4 of its atom's shortest bond, so a change in that bond at the face changes the value by that alone.", "The cut leaves half of one plane on each side, and a face that ends in a whole plane can have very different values.", "The cut breaks 23.5 Ba–O (2.93 to 3.02 Å) and 7.0 Co–O (2.11 Å) bonds per nm², for the two new faces together.", "The slab is bare and stoichiometric. A learned potential (PET-OMat) chose its cut and starting positions, from which r²SCAN+U relaxed it, with its middle held. A reconstruction may have been missed.", "The values leave out spin–orbit coupling.", "The remaining notes are on the crystal's structure and ground state.", "In our tests on oxides, the gap in r²SCAN with a U missed measured ones by 0.5 eV on average, and was about as often too wide as too narrow.", "r²SCAN+U can choose the wrong magnetic order, or give one to a crystal that really has none."], "caution": "Some of these results are doubtful; see the notes after them.", "values": {"surface_energy_J_per_m2": 0.89, "ionisation_energy_eV": 4.42, "electron_affinity_eV": 1.58, "ionisation_energy_hse06_eV": 4.88, "electron_affinity_hse06_eV": 1.3, "gap_at_face_eV": 2.58, "empty_surface_states_below_conduction_bottom_eV": 0.26, "tensile_surface_stress_averaged_over_directions_N_per_m": -0.2, "outer_atoms_move_out_from_slab_middle_A": {"Co": -0.62, "Ba": -0.03}, "moment_within_spheres_of_topmost_atoms_μB": {"Co": 2.36}, "their_moment_within_spheres_in_the_crystal_μB": {"Co": 2.63}}, "structure": {"cell": {"a": 5.868, "c": 14.514}, "sites": [["Ba", "2b", 0, 0, 0.25], ["Ba", "4f", "1/3", "2/3", 0.0877], ["Co", "2a", 0, 0, 0], ["Sb", "4f", "1/3", "2/3", 0.6518], ["O", "6h", 0.5186, 0.0372, 0.25], ["O", "12k", 0.1696, 0.3392, 0.5844]], "relaxed_in": "r²SCAN+U (U = 2.3 eV on Co)", "starting_structure": "a measured one from the Crystallography Open Database", "slab": {"atoms": 180, "thickness_A": 30.5, "surface_cell": {"a": 5.87, "b": 14.51, "gamma": 90.0}}}, "ground_state": {"method": "r²SCAN+U", "program": "dft", "energy_above_hull_meV_per_atom": 0, "magnetic_order": "antiferromagnetic"}, "notes_on_the_results": {"notes": ["In HSE06 the crystal and the slab may have their open shells in different states, so its band edges are less sure.", "In the slab's middle, the orbitals that have a U started from the crystal's own filling. Near its faces they went on from a thinner slab's, which had started from that too. The free atoms were slightly shaken. Some or all of the outer Co ions ended in another filling than the crystal's. The outer ions' other fillings weren't searched, and one may lie lower."]}, "run_times": {"this_property": ["The learned potential PET-OMat, first guess at the structure, which DFT may not use (60 atoms): 10 s on 4 vCPUs (AMD EPYC).", "The learned potential PET-OMat, screening and relaxations of candidate slabs, 5 runs: from 11 s (at most 96 atoms) to 15 min (at most 200 atoms, 8 faces) on 16 vCPUs (AMD EPYC), summing to 30 min.", "r²SCAN+U relaxation in a fixed cell, 6 runs (spin-polarised): from 1.9 min (60 atoms, 16 k-points, 6 steps) to 17 min (120 atoms, 6 k-points, cell with vacuum, 10 steps) on 16 vCPUs (AMD EPYC), summing to 51 min.", "r²SCAN+U single point, 8 runs (spin-polarised): from 21 s (60 atoms, 24 k-points) to 9.5 min (180 atoms, 8 k-points, cell with vacuum) on 16 vCPUs (AMD EPYC), summing to 22 min.", "r²SCAN+U single point with band energies, 3 runs (8 k-points, spin-polarised): from 18 s (60 atoms, bands at 1 k-point) to 30 min (180 atoms, bands at 22 k-points, cell with vacuum) on 16 vCPUs (AMD EPYC), summing to 41 min.", "HSE06 single point with band energies (60 atoms, 6 k-points, bands at 1 k-point, spin-polarised): 78 s on 32 vCPUs (AMD EPYC).", "HSE06 single point (120 atoms, 3 k-points, spin-polarised, cell with vacuum): 9.1 h on 32 vCPUs (Intel Xeon).", "HSE06 single point, unfinished (60 atoms, 6 k-points, spin-polarised, cell with vacuum): 20 h on 16 vCPUs (AMD EPYC).", "r²SCAN+U single point, out of memory, 2 runs (300 atoms, 4 k-points, spin-polarised, cell with vacuum): 58 to 78 s each on 32 vCPUs.", "Together these used 650 vCPU-hours.", "These runs were for 4 cuts of its faces together."]}}